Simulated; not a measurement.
{"formula": "NbNi6Cu5", "space_group": "P2/m", "property": "orbital make-up of the electronic states", "method": {"name": "r²SCAN, with Löwdin's projections of the states", "program": "our DFT code", "known_error": "In our tests on 61 crystals, our DFT code and VASP agreed within 0.05 eV on a centre and 1 point on a share nine times in ten, but another choice of orbitals often changes a share by 10 to 60% of itself, and typically moves a centre by 0.1 eV, or by 0.3 for an early metal's d and 0.7 for a metal's p."}, "notes": ["Our DFT code projects the states on free atoms' orbitals, made orthogonal by Löwdin's method, and our own script averages over energy, so counts and shares are approximate.", "A shell's centre is the mean energy of the middle 80% of its filled states, over all its element's atoms, and its marks are the means around their 10% and 90% points. Its count includes its share of the bonds, so a formally empty shell has one too.", "Energies are from the Fermi level, and states are counted down to −12 eV, or −17 for Nb 4d. A shell may have gaps between its marks, so its centre is a mean and needn't be a level. Weight in a distant band can pull a mark far out, and the centre too.", "Densities of states are of both spins, and are converged to about 5%, except beside narrow peaks and in dips. Those at the Fermi level are averaged over about 0.1 eV, so beside a steep edge they take in its tail.", "The rest of the states lies in shells that aren't named, such as most elements' outer s, or in no orbital, as between the atoms. Most metals' empty p shells aren't projected on, so their neighbours' counts and shares take in part of that weight."], "values": {"filled_shells": {"Nb 4d": {"electrons_per_atom": 4.5, "centre_eV": -3.42, "lower_mark_eV": -5.4, "upper_mark_eV": -1.1}, "Ni 3d": {"electrons_per_atom": 8.9, "centre_eV": -1.78, "lower_mark_eV": -3.8, "upper_mark_eV": -0.6}, "Cu 3d": {"electrons_per_atom": 9.7, "centre_eV": -3.03, "lower_mark_eV": -4.4, "upper_mark_eV": -1.3}}, "states_at_the_fermi_level_per_eV_per_atom": 0.47, "mean_states_per_eV_per_atom_in_ranges_from_the_fermi_level": {"−1.5 to 0 eV": 1.87, "−0.3 to 0 eV": 0.62, "0 to 0.3 eV": 0.46, "0 to 1.5 eV": 0.5}, "shares_at_the_fermi_level_percent": {"Ni 3d": 55, "Cu 3d": 13, "Nb 4d": 12, "the rest": 20}, "states_at_the_fermi_level_per_eV_per_atom_of_its_element": {"Nb 4d": 0.67, "Ni 3d": 0.52, "Cu 3d": 0.14}}, "structure": {"cell": {"a": 4.282, "b": 5.205, "c": 6.159, "beta": 94.26}, "sites": [["Nb", "1a", 0, 0, 0], ["Ni", "2j", 0.5, 0.2574, 0], ["Ni", "4o", 0.1538, 0.2531, 0.3356], ["Cu", "1b", 0, 0.5, 0], ["Cu", "2m", 0.3503, 0, 0.6634], ["Cu", "2n", 0.3443, 0.5, 0.6684]], "relaxed_in": "r²SCAN", "starting_structure": "a calculated one from the Alexandria database"}, "ground_state": {"method": "r²SCAN", "program": "our DFT code", "energy_above_hull_meV_per_atom": 81, "magnetic_order": "none"}, "notes_on_the_results": {"notes": ["Within 1.5 eV of the Fermi level the density of states, per eV and atom and averaged over about 0.1 eV, is highest (2.70) at −1.20 eV. Within 1.5 eV of the Fermi level it is lowest (0.35) at +0.80 eV."]}, "run_times": {"this_property": ["Our DFT code, r²SCAN single point with density of states (12 atoms, 336 k-points, 2,145-point k-mesh for the density of states): 2.1 min on 16 vCPUs (Intel Xeon)."]}}